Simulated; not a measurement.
{"formula": "Sr5Nb4O15", "space_group": "P-3m1", "property": "Bader charges", "method": {"name": "r²SCAN, with Bader's analysis of the density", "program": "our DFT code", "known_error": "In our tests on over 100 crystals, our DFT code's and VASP's mean charges of an element differed by 0.01 e in the median, and by about 0.3 e at most, in perchlorates, where our DFT code's match a calculation with all the electrons."}, "notes": ["Sites are numbered by element in the order of the structure's list, and are given only where an element's atoms differ by 0.05 e or more.", "A Bader charge is not an oxidation state: in a salt it's usually smaller, and in an alloy it also counts how the atoms share the space.", "Our own script averages the atoms' charges, and gives any maximum of the density on a bond between two like atoms of a non-metal or metalloid to those atoms.", "The remaining notes are on the crystal's structure and ground state.", "In a wide-gap oxide of Ti, V, Nb, Ta, Mo or W, the gap in r²SCAN is typically 0 to 15% below the measured edge of absorption, by our tests."], "caution": "The crystal's structure or ground state is in some doubt; see the notes after the results.", "values": {"mean_charges_e": {"Sr": 1.65, "Nb": 2.82, "O": -1.3}, "charges_of_unlike_sites_e": {"Nb1": 2.78, "Nb2": 2.85, "O1": -1.35, "O2": -1.33, "O3": -1.26}, "mean_basin_volumes_Å3": {"Sr": 16.4, "Nb": 8.9, "O": 13.5}}, "structure": {"cell": {"a": 5.666, "c": 11.502}, "sites": [["Sr", "1a", 0, 0, 0], ["Sr", "2d", "1/3", "2/3", 0.2183], ["Sr", "2d", "1/3", "2/3", 0.5629], ["Nb", "2c", 0, 0, 0.321], ["Nb", "2d", "1/3", "2/3", 0.894], ["O", "3e", 0.5, 0, 0], ["O", "6i", 0.1656, 0.8344, 0.8062], ["O", "6i", 0.169, 0.831, 0.3917]], "relaxed_in": "r²SCAN", "starting_structure": "a guess, made by putting other elements into another crystal's structure, and relaxing or resizing it with learned potentials"}, "ground_state": {"method": "r²SCAN", "program": "our DFT code", "energy_above_hull_meV_per_atom": 15, "magnetic_order": "none"}, "notes_on_the_results": {"notes": ["The remaining notes are on the crystal's structure and ground state.", "The crystal lies 15 meV per atom above another structure of this formula, a measured one (COD 8101224) in space group P-3c1."]}, "run_times": {"this_property": ["Our DFT code, r²SCAN single point with Bader charges (24 atoms, 196 k-points): 9 s on 16 vCPUs (AMD EPYC)."]}}